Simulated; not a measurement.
{"formula": "CaSe", "space_group": "Fm-3m", "property": "point defect", "of": {"defect": "interstitial Se"}, "method": {"name": "HSE06 supercell at one k-point, with the atoms held where r²SCAN+rVV10 left them after a search in PBEsol, and corrected for its size", "program": "VASP 6.6.1, with our DFT code for the band gap and the permittivities, and pydefect 0.10.1 for the correction"}, "notes": ["Charges from +2 to −2 were calculated, in a supercell of 54 atoms whose images lie 12.5 Å apart. There, at one mean-value k-point, away from Γ, VASP relaxed 13 defect structures with PBEsol, and then, with r²SCAN+rVV10, the best at each charge that the defect held. A relaxation stops, often at its first step in the second functional, once it is predicted to gain under 4 meV more in the first or 8 meV in the second, and that gain is counted. One that runs out of steps may have up to 50 meV left. The size correction (after Kumagai and Oba) uses a static permittivity of 10.8.", "Each charge's spin was chosen at a k-point that splits degenerate levels, and in PBEsol unless another came close there, so a higher one may be the true one. Only the nearest neighbours are listed, so longer bonds may be left out.", "The remaining notes are on the crystal's structure and ground state.", "The gap in r²SCAN+rVV10 is typically 20 to 30% too narrow, by our tests."], "caution": "Some of these results are doubtful; see the notes after them.", "values": {"host_band_gap_eV": 2.97, "stable_charges": [1, 0], "transition_levels": [{"charges": "+1/0", "above_valence_band_eV": 0.26, "below_conduction_band_eV": 2.7}]}, "structure": {"cell": {"a": 5.908}, "sites": [["Ca", "4a", 0, 0, 0], ["Se", "4b", 0.5, 0.5, 0.5]], "relaxed_in": "r²SCAN+rVV10", "starting_structure": "a measured one from the Crystallography Open Database"}, "ground_state": {"method": "r²SCAN+rVV10", "program": "our DFT code", "energy_above_hull_meV_per_atom": 0, "magnetic_order": "none"}, "notes_on_the_results": {"notes": ["VASP then ran HSE06 on five of the defect's structures and on the perfect cell, with the atoms held. Those are the states that were stable in r²SCAN or might become so, and the hybrid hasn't tested any other charge. The valence-band top is the perfect cell's highest level, moved by r²SCAN's step from its k-point to the true top, and the gap of 3.0 eV is HSE06's by our DFT code.", "As the Fermi level rises through the gap, the defect's charge goes from +1 to 0. (+1/0) lies 0.26 eV above the valence-band top and 2.70 eV below the conduction-band bottom. No negative state was found to be stable in the gap (though the crossing (0/−2) lies only 0.31 eV inside the conduction band).", "Counting from the valence-band top, the study from r²SCAN+rVV10's energies, in the same gap, has (+1/0) at 0.31 eV.", "At a charge of 0, it has 2 Se at 2.38 to 2.89 Å and 2 Ca at 2.65 Å, and one Se atom has moved 1.0 Å away from it. At a charge of +1, with one unpaired electron and 63% of the atoms' spin on two Se, it has 1 Se at 2.33 Å and 2 Ca at 2.67 Å, and one Se atom has moved 0.9 Å away from it.", "HSE06 often makes so wide a gap too narrow, by a few tenths of an eV or, in the widest, by over 2 eV, so levels may lie further from one edge or both than is given, and one just inside the true gap may be missed."], "on_the_method": {"known_error": "This sort of defect wasn't checked systematically, but donors' levels deeper than 0.1 eV were 0.3 eV from measured ones on average, and anion vacancies' 0.5 eV."}}, "run_times": {"this_property": ["Our DFT code, r²SCAN single point, 2 runs (2 atoms): 4 s (6×6×6 k-mesh) and 4 s (9×9×9 k-mesh) on 4 vCPUs (AMD EPYC).", "Our DFT code, r²SCAN single point with band energies, 2 runs (2 atoms, 6×6×6 k-mesh): 4 s (bands at 46 k-points) and 4 s (bands at 6 k-points) on 4 vCPUs (AMD EPYC).", "Our DFT code, HSE06 single point (2 atoms, 6×6×6 k-mesh): 4 s on 16 vCPUs (AMD EPYC).", "Our DFT code, r²SCAN single point with band energies (2 atoms, 7×7×7 k-mesh, bands at 4 k-points): 4 s on 4 vCPUs (AMD EPYC).", "Our DFT code, r²SCAN DFPT Γ-point phonons, permittivity and Born charges with their ground state (2 atoms, 6×6×6 k-mesh, further k-points of its own for the field's response): 11 s on 4 vCPUs (AMD EPYC).", "pydefect, finite-size charge corrections, 17 runs: 2 to 3 s each on 4 vCPUs (AMD EPYC), summing to 40 s.", "Its runs, timed or not, include those on the perfect crystal, and the semilocal search for the defect's structures."]}}